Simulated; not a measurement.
{"formula": "FeCo3Ga2", "space_group": "P4/mmm", "property": "optical response and colour of a metal", "method": {"name": "r²SCAN", "program": "dft", "known_error": "In our tests on 21 metals, its reflectance near 633 nm missed the measured one by 4 percentage points in the median, but by 19 to 28 in copper, TiN and AuAl₂, and in an earlier test by 38 in VN."}, "notes": ["The spectrum is that of independent particles, without local fields or spin–orbit coupling. The free electrons' damping isn't calculated, but taken as 0.1 eV. The transitions between bands are smeared by 0.1 eV, and their lifetimes, which would smooth peaks and dips, are left out.", "A reflectance is a flat surface's at normal incidence, and the colour is that of its mirror reflection in daylight. They and ε are means over polarisations. The film is free-standing and has that mean ε, and the sunlight is AM1.5G. The sphere is far smaller than the wavelength, and a value for a range is a mean over photon energy.", "These are the figures of the magnetic order that is given, and can change much with that order. The plasma energy and colour can be far off if the moments are false.", "The lowest plasmon is taken as the first energy at which ε₁ rises through zero with an ε₂ under 2, or under 5 if that zero is sharp. The strongest peak of energy loss can lie far higher. Over 8 eV ε₁ often grazes zero, so the plasmon can be many eV wide, and another zero could have counted. Its energy hasn't been tested against measurement.", "The remaining notes are on the crystal's structure and ground state.", "r²SCAN puts the magnetic metals Cr, Fe and Co too low in energy beside many of their compounds, so one that has been made can seem unstable, most of all where that element is among its competing phases.", "r²SCAN can give a metal moments that are too large, or that the real one lacks, and can choose the wrong order."], "caution": "The crystal's structure or ground state is in some doubt; see the notes after the results.", "structure": {"cell": {"a": 2.873, "c": 8.456}, "sites": [["Fe", "1a", 0, 0, 0], ["Co", "1d", 0.5, 0.5, 0.5], ["Co", "2h", 0.5, 0.5, 0.1613], ["Ga", "2g", 0, 0, 0.3319]], "relaxed_in": "r²SCAN", "starting_structure": "a calculated one from the Alexandria database"}, "values": {"unscreened_plasma_energy_of_free_electrons_eV": 4.64, "least_unscreened_plasma_energy_over_polarisations_eV": 3.43, "polarisation_of_plasmon_and_onset": "across c", "lowest_plasmon_eV": 17.18, "interband_onset_eV": null, "reflectance_percent": {"450 nm": 57, "550 nm": 56, "633 nm": 54, "650 nm": 52}, "permittivity_at_633_nm": {"ε1": 10, "ε2": 26}, "interband_ε2": {"0.5 eV": 26, "0.75 eV": 14, "1 eV": 13, "1.25 eV": 22, "1.5 eV": 21, "2 eV": 27, "3 eV": 13, "5 eV": 7.6}, "colour_CIELAB": {"L*": 79, "a*": -1, "b*": -1, "C*": 1}, "sunlight_absorbed_by_an_opaque_piece_percent": 45, "daylight_through_a_10_nm_film_percent": 17, "width_of_hyperbolic_range_eV": 0.0, "absorption_of_a_small_sphere_in_water_um2_per_um3": {"400 to 700 nm": 13, "700 to 1350 nm": 5.5}, "mean_interband_ε2_from_800_to_2500_nm": 18}, "ground_state": {"method": "r²SCAN", "program": "dft", "energy_above_hull_meV_per_atom": 25, "magnetic_order": "ferrimagnetic"}, "notes_on_the_results": {"notes": ["The free electrons' plasma energy is 4.64 eV (5.1 across c and 3.4 along c). The plasmon is given for light polarised across c, where the crystal conducts best. That polarisation's ε₁ first rises through zero at 1.01 eV, but with an ε₂ of 12 that is too damped to count as a plasmon. The lowest zero that is sharp, or has little loss, is the plasmon at 17.18 eV.", "Up to 8 eV, the mean ε₂ of the transitions between bands has local peaks of 27 at 2.1 eV and 12 at 6.5 eV. For light polarised across c, the ε₂ of the transitions between bands is already over 1 at 0.3 eV, the lowest energy that is looked at, so no onset is given. A clear window, in which it stays under 1 just above the plasmon, is looked for only where the plasmon lies under 5 eV.", "At 633 nm, depending on the polarisation, it reflects 52% across c and 56% along c, a contrast of 3 points by the unrounded values.", "Between 0.5 and 5 eV, a small sphere of it in water absorbs with its most prominent peak at 0.98 eV, where its cross-section for each volume is 6.9 μm² per μm³ and ε is −2.7 + 12i for the polarisation that absorbs most. By 5 eV that cross-section has risen further, to 51. The sphere's plasmon needs ε₁ near −3.5 and a small ε₂.", "From 3.65 eV to 4.33 eV, ε₁ is negative for one polarisation and positive for another, and that is the widest of several such stretches. But to count as hyperbolic it has to be larger in size than ε₂ in both, and no such range is 0.05 eV wide. Within that stretch it comes nearest at 4.00 eV, where ε is 0.76 + 9.8i across c and −1.6 + 9.5i along c.", "The remaining notes are on the crystal's structure and ground state.", "Another structure of this formula, one built by analogy with a form of TiCo₃Ga₂, in space group P-3m1, lies 18 meV per atom below the crystal."]}, "run_times": {"this_property": ["r²SCAN single point with independent-particle optics (6 atoms, 1,152 k-points, 44 empty bands, spin-polarised): 23 min on 4 vCPUs (AMD EPYC)."]}}